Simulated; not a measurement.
{"material": "P2₁/c Pt₅Se₄(001) on I4₁/amd Sn(100)", "family": "joints between two conductors", "design": {"substrate": "Sn", "film": "Pt5Se4", "fit": 1}, "method": "One abrupt interface between two stoichiometric slabs in vacuum, at 0 K, with the film strained to the substrate. Indices are on the axes of each space group's standard setting. Each crystal was relaxed beforehand in r²SCAN+rVV10 in VASP. The learned potential PET-MAD ranked its faces and endings, and with D3 chose the arrangement, and but for magnetic metals and some other magnets set the film's thinning and inner displacements and each slab's far face, which DFT holds as they are. r²SCAN+rVV10 in our DFT code (PAW, 480 eV, dipole correction) relaxed up to 6 Å on each side of the interface, and the same atoms of each slab alone, for up to three pairs of endings. The values are those of the pair with the highest work of separation less the cost of its two cuts, which is the potential's less what the bare slabs gain in DFT.", "check_against_measurements": {"summary": "The works were compared with published values for 30 pairs. The 6 pairs of solid elements, whose values rest on estimated surface energies, were 0.27 J/m² off (root mean square), but the 24 of a metal on a carbide, nitride or boride, mostly measured as liquid drops and then raised by 28% (the median by which the solid metals' calculated surface energies exceed their liquids' measured surface tensions), were 1.3 J/m² too high on average, and their differences hardly beat predicting none (1.15 against 1.26 J/m²). The work functions of 41 faces, nearly all of elements, were 0.31 eV off, and 0.11 eV too low on average. Works between other compounds, and the distance, are unchecked. About a fifth of the library was added after this comparison: most of its magnets, ordered alloys and semimetals, every crystal of over 24 atoms, and those with Pr, Nd or a noble gas.", "properties": {"work of separation": {"bar": "missed, with an error in a change of 1.18 J/m², against a bar of 0.45 and 1.44 for predicting no change", "least_change_taken_as_resolved": "1.45 J/m²"}, "contact potential": {"bar": "missed, with an error in a change of 0.41 eV, against a bar of 0.30 and 0.82 for predicting no change", "least_change_taken_as_resolved": "0.45 eV"}}}, "warnings": ["Nothing tests how far the two crystals would react in time, or whether this interface could be grown. Other faces, endings or oxygen contents can give very different values."], "substrate": {"formula": "Sn", "space_group": "I4_1/amd", "lattice_lengths_A": [5.836, 5.836, 3.185], "face": "(100)", "cells_in_the_ending": 1, "outer_planes_before_relaxing": "Sn₂, Sn₂ at 2.9 Å", "bare_work_function_eV": 4.05}, "film": {"formula": "Pt5Se4", "space_group": "P2_1/c", "lattice_lengths_A": [6.603, 4.636, 11.174], "face": "(001)", "cells_in_the_ending": 1, "outer_planes_before_relaxing": "Pt, Se₂ at 0.3 Å, Pt₃ at 1.9 Å", "on_the_relaxed_bare_face": "each element's outermost atom lies at a depth of 0.0 Å for Pt and 0.0 Å for Se", "note": "The lattice lengths are the unstrained crystal's, and the bare levels the strained film's.", "bare_work_function_eV": 5.29}, "fit": "3 cells of Pt₅Se₄(001) on 5 of Sn(100), with [100] along [01-1], in 93.0 Å² and 121 atoms; the film is strained by +4.2% and −2.9% in the plane and −0.4% along its normal", "values": {"work_of_separation_J_per_m2": 1.18, "shortest_distance_across_A": 2.72, "contact_potential_eV": 1.24}, "standard_errors": {}, "definitions": {"work_of_separation_J_per_m2": "The energy to part the interface into two relaxed slabs, with the film still strained.", "shortest_distance_across_A": "The shortest distance between an atom of the substrate and one of the film.", "contact_potential_eV": "The film's work function less the substrate's, on the bare faces that join."}, "search": ["the learned potential PET-MAD, with D3's dispersion, relaxed 32 placings, and has a work of separation of 1.26 J/m² for this one", "Sn ends, before relaxing and in one cell of its face, in Sn₂, Sn₂ at 2.9 Å", "Pt₅Se₄ ends, before relaxing and in one cell of its face, in Pt, Se₂ at 0.3 Å, Pt₃ at 1.9 Å"], "other_endings": [], "bonding": "shortest distance across 2.72 Å (Pt–Sn, the film's atom first); contacts within 1.17 times their covalent radii and 0.7 Å of both atoms' shortest: Pt–Sn 8.6 per nm² at 2.72–3.05 Å, Se–Sn 5.4 per nm² at 2.78–3.02 Å", "structure": {"cell_A": [[3.185, 5.836, 0.0], [-12.741, 5.836, 0.0], [0.0, 0.0, 38.4]], "symbols": "Sn Sn Sn Sn Sn Sn Sn Sn Sn Sn Sn Sn Sn Sn Sn Sn Sn Sn Sn Sn Sn Sn Sn Sn Sn Sn Sn Sn Sn Sn Sn Sn Sn Sn Sn Sn Sn Sn Sn Sn Pt Se Se Pt Pt Pt Se Se Pt Pt Se Se Pt Pt Pt Se Se Pt Pt Se Se Pt Pt Pt Se Se Pt Pt Se Se Pt Pt Pt Se Se Pt Pt Se Se Pt Pt Pt Se Se Pt Pt Se Se Pt Pt Pt Se Se Pt Pt Se Se Pt Pt Pt Se Se Pt Pt Se Se Pt Pt Pt Se Se Pt Pt Se Se Pt Pt Pt Se Se Pt", "substrate_atoms": 40, "positions_from_the_learned_potential_A": [[-6.81, 8.76, 6.59], [-9.99, 5.84, 6.63], [-8.61, 5.84, 9.34], [-8.13, 8.75, 9.33], [-7.06, 8.78, 12.16], [-9.57, 5.83, 12.49], [-9.09, 6.07, 15.62], [-7.89, 8.81, 15.09], [-3.62, 8.76, 6.59], [-6.81, 5.84, 6.63], [-5.42, 5.84, 9.34], [-4.95, 8.75, 9.33], [-3.89, 8.78, 12.26], [-6.48, 5.86, 12.4], [-5.63, 5.67, 15.26], [-4.85, 8.82, 15.2], [-3.62, 2.92, 6.59], [-3.62, 5.84, 6.63], [-2.24, 5.84, 9.34], [-4.95, 2.92, 9.33], [-3.92, 2.92, 12.35], [-3.35, 5.84, 12.14], [-2.62, 5.98, 15.05], [-4.55, 2.82, 15.35], [-9.99, 8.76, 6.59], [2.75, 5.84, 6.63], [-11.79, 5.84, 9.34], [1.42, 2.92, 9.33], [-10.28, 8.74, 12.19], [3.13, 5.86, 12.22], [-9.25, 11.52, 15.17], [-11.15, 8.69, 15.2], [-0.44, 2.92, 6.59], [-0.44, 5.84, 6.63], [0.95, 5.84, 9.34], [-1.76, 2.92, 9.33], [-0.79, 2.91, 12.23], [-0.14, 5.84, 12.11], [0.55, 5.82, 15.02], [-1.4, 3.16, 15.21], [-8.49, 5.35, 31.77], [-8.81, 7.72, 31.81], [-9.23, 10.76, 31.67], [-10.71, 7.64, 30.18], [-10.52, 5.04, 30.11], [-6.89, 8.3, 30.19], [-8.43, 5.16, 28.69], [-8.87, 8.22, 28.66], [-9.23, 10.57, 28.31], [-8.69, 6.69, 26.64], [-6.48, 7.84, 26.36], [-10.87, 5.54, 26.31], [-9.57, 8.29, 24.75], [-7.77, 5.07, 24.74], [-7.05, 9.62, 24.73], [-8.93, 6.54, 23.17], [-10.13, 10.08, 23.12], [-11.11, 5.39, 22.84], [-7.4, 7.31, 21.21], [-7.7, 9.68, 20.87], [-11.38, 6.9, 20.73], [-9.69, 9.63, 19.4], [-9.33, 7.05, 19.36], [-9.04, 4.47, 19.28], [-7.36, 7.25, 17.93], [-7.82, 10.21, 17.75], [-11.22, 6.76, 17.34], [0.0, 1.46, 31.77], [-0.31, 3.82, 31.81], [-0.74, 6.87, 31.67], [-2.22, 3.75, 30.18], [-2.02, 1.15, 30.11], [1.6, 4.41, 30.19], [0.06, 1.27, 28.69], [-0.38, 4.33, 28.66], [-0.74, 6.68, 28.31], [-0.19, 2.8, 26.64], [2.01, 3.95, 26.36], [-2.37, 1.65, 26.31], [-1.08, 4.4, 24.75], [-12.02, 7.01, 24.74], [1.45, 5.73, 24.73], [-0.44, 2.65, 23.17], [-1.64, 6.19, 23.12], [-2.62, 1.5, 22.84], [1.1, 3.43, 21.2], [0.8, 5.8, 20.82], [-2.87, 3.02, 20.74], [-1.22, 5.74, 19.35], [-0.86, 3.15, 19.34], [-0.5, 0.58, 19.2], [1.15, 3.31, 17.93], [0.65, 6.35, 17.7], [-2.84, 2.9, 17.47], [-4.25, 3.41, 31.77], [-4.56, 5.77, 31.81], [-4.98, 8.82, 31.67], [-6.46, 5.69, 30.18], [-6.27, 3.09, 30.11], [-2.65, 6.35, 30.19], [-4.19, 3.22, 28.69], [-4.63, 6.28, 28.66], [-4.99, 8.63, 28.31], [-4.44, 4.74, 26.64], [-2.23, 5.89, 26.36], [-6.62, 3.59, 26.31], [-5.33, 6.35, 24.75], [-3.53, 3.12, 24.74], [-2.8, 7.67, 24.73], [-4.69, 4.6, 23.17], [-5.89, 8.13, 23.12], [-6.87, 3.45, 22.84], [-3.17, 5.37, 21.17], [-3.45, 7.74, 20.86], [-7.11, 4.96, 20.73], [-5.46, 7.69, 19.41], [-5.12, 5.12, 19.28], [-4.8, 2.54, 19.28], [-3.11, 5.28, 17.83], [-3.62, 8.33, 17.74], [-7.19, 4.89, 17.33]], "relaxed_positions_A": [[-6.81, 8.76, 6.59], [-9.99, 5.84, 6.63], [-8.61, 5.84, 9.34], [-8.13, 8.75, 9.33], [-7.04, 8.79, 12.18], [-9.65, 5.85, 12.46], [-9.06, 6.05, 15.6], [-7.96, 8.85, 15.1], [-3.62, 8.76, 6.59], [-6.81, 5.84, 6.63], [-5.42, 5.84, 9.34], [-4.95, 8.75, 9.33], [-3.88, 8.78, 12.33], [-6.54, 5.87, 12.46], [-5.63, 5.66, 15.29], [-4.92, 8.75, 15.24], [-3.62, 2.92, 6.59], [-3.62, 5.84, 6.63], [-2.24, 5.84, 9.34], [-4.95, 2.92, 9.33], [-3.91, 2.93, 12.37], [-3.43, 5.85, 12.14], [-2.59, 5.94, 15.04], [-4.56, 2.81, 15.37], [-9.99, 8.76, 6.59], [2.75, 5.84, 6.63], [-11.79, 5.84, 9.34], [1.42, 2.92, 9.33], [-10.24, 8.75, 12.19], [3.02, 5.83, 12.16], [-9.19, 11.61, 15.11], [-11.16, 8.67, 15.16], [-0.44, 2.92, 6.59], [-0.44, 5.84, 6.63], [0.95, 5.84, 9.34], [-1.76, 2.92, 9.33], [-0.73, 2.92, 12.23], [-0.24, 5.85, 12.09], [0.58, 5.74, 15.02], [-1.44, 3.11, 15.17], [-8.5, 5.34, 31.82], [-8.81, 7.7, 31.86], [-9.23, 10.75, 31.72], [-10.71, 7.62, 30.22], [-10.52, 5.02, 30.15], [-6.9, 8.28, 30.23], [-8.44, 5.15, 28.74], [-8.88, 8.21, 28.71], [-9.24, 10.56, 28.35], [-8.69, 6.67, 26.69], [-6.48, 7.82, 26.4], [-10.87, 5.52, 26.35], [-9.58, 8.28, 24.79], [-7.78, 5.05, 24.78], [-7.05, 9.6, 24.77], [-8.94, 6.53, 23.22], [-10.14, 10.06, 23.17], [-11.12, 5.38, 22.88], [-7.39, 7.33, 21.24], [-7.69, 9.7, 20.9], [-11.37, 6.91, 20.8], [-9.67, 9.62, 19.41], [-9.34, 7.03, 19.41], [-9.01, 4.47, 19.33], [-7.38, 7.23, 17.99], [-7.78, 10.2, 17.79], [-11.22, 6.74, 17.4], [-0.0, 1.45, 31.82], [-0.32, 3.81, 31.86], [-0.74, 6.86, 31.72], [-2.22, 3.73, 30.22], [-2.02, 1.13, 30.15], [1.6, 4.39, 30.23], [0.06, 1.26, 28.74], [-0.38, 4.32, 28.71], [-0.74, 6.67, 28.35], [-0.2, 2.78, 26.69], [2.01, 3.93, 26.4], [-2.37, 1.63, 26.35], [-1.08, 4.39, 24.79], [-12.02, 7.0, 24.78], [1.44, 5.71, 24.77], [-0.44, 2.64, 23.22], [-1.64, 6.17, 23.17], [-2.62, 1.49, 22.88], [1.11, 3.45, 21.21], [0.82, 5.81, 20.85], [-2.86, 3.03, 20.8], [-1.2, 5.73, 19.36], [-0.85, 3.13, 19.38], [-0.5, 0.57, 19.23], [1.14, 3.28, 17.97], [0.66, 6.33, 17.73], [-2.84, 2.87, 17.51], [-4.25, 3.39, 31.82], [-4.56, 5.76, 31.86], [-4.99, 8.8, 31.72], [-6.47, 5.68, 30.22], [-6.27, 3.08, 30.15], [-2.65, 6.34, 30.23], [-4.19, 3.2, 28.74], [-4.63, 6.26, 28.71], [-4.99, 8.61, 28.35], [-4.44, 4.73, 26.69], [-2.24, 5.88, 26.4], [-6.62, 3.58, 26.35], [-5.33, 6.33, 24.79], [-3.53, 3.1, 24.78], [-2.8, 7.66, 24.77], [-4.69, 4.58, 23.22], [-5.89, 8.12, 23.17], [-6.87, 3.43, 22.88], [-3.15, 5.39, 21.18], [-3.44, 7.76, 20.89], [-7.08, 4.97, 20.79], [-5.45, 7.68, 19.43], [-5.11, 5.11, 19.31], [-4.78, 2.53, 19.33], [-3.11, 5.25, 17.87], [-3.6, 8.31, 17.77], [-7.18, 4.87, 17.39]], "largest_force_eV_per_A": 0.031}, "run_times": ["structure search with the learned potential PET-MAD and D3 (121 atoms): 177 s on 16 vCPUs (AMD EPYC).", "r²SCAN+rVV10 relaxation of a slab in our DFT code, 3 runs (40 to 121 atoms): 83 to 1,518 s each on 16 vCPUs (AMD EPYC, Intel Xeon).", "r²SCAN+rVV10 single point of a slab in our DFT code, 3 runs (40 to 121 atoms): 39 to 330 s each on 16 vCPUs (AMD EPYC, Intel Xeon)."]}